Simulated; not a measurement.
{"formula": "NbCoSi", "space_group": "Pnma", "property": "surface energy and work function", "of": {"face": "(0 0 1)", "termination": "Co, with Si at 0.37 Å beneath it as cut"}, "method": {"name": "r²SCAN on a slab", "program": "dft", "known_error": "In our r²SCAN tests, work functions were 0.2 eV too low on average and up to 0.7 (37 faces of 16 crystals), and five elements' mean surface energies within 21% of measurement; compounds' are untested."}, "notes": ["The slab has no spin, so any moment that Co would take up at the face is left out.", "The surface stress is rough: in our test on one face of a metal, it went from 0.8 to 1.9 N/m with the mesh and the thickness.", "The slab is bare and stoichiometric. A learned potential (PET-OMat) chose its cut and starting positions, from which r²SCAN relaxed it. A reconstruction may have been missed, and no other thickness was tried."], "structure": {"cell": {"a": 6.214, "b": 3.638, "c": 6.998}, "sites": [["Nb", "4c", 0.0192, 0.25, 0.1805], ["Co", "4c", 0.14, 0.25, 0.5634], ["Si", "4c", 0.276, 0.25, 0.8835]], "relaxed_in": "r²SCAN", "starting_structure": "a calculated one from the Materials Project", "slab": {"atoms": 24, "thickness_A": 14.0, "surface_cell": {"a": 3.64, "b": 6.21, "gamma": 90.0}}}, "values": {"surface_energy_J_per_m2": 3.05, "work_function_eV": 4.45, "tensile_surface_stress_averaged_over_directions_N_per_m": 2.6, "outer_atoms_move_out_from_slab_middle_A": {"Co": -0.25}}, "ground_state": {"method": "r²SCAN", "program": "dft", "energy_above_hull_meV_per_atom": 0, "magnetic_order": "none"}, "notes_on_the_results": {"notes": ["The cut breaks 17.7 Co–Si (2.27 Å), 17.7 Nb–Co (2.78 to 2.91 Å), 8.8 Co–Co (2.67 Å), 8.8 Nb–Nb (3.12 Å) and 8.8 Nb–Si (2.62 Å) bonds per nm², for the two new faces together.", "Another cut of this face gives 3.31 J/m²."]}, "run_times": {"this_property": ["The learned potential PET-OMat, first guess at the structure, which DFT may not use (12 atoms): 13 s on 4 vCPUs (AMD EPYC).", "The learned potential PET-OMat, screening and relaxations of candidate slabs, 3 runs (at most 112 atoms): from 41 s (1 face) to 3.0 min (13 faces) on 16 vCPUs (Intel Xeon), summing to 4.6 min.", "r²SCAN relaxation in a fixed cell, 4 runs (cell with vacuum): from 22 s (24 atoms, 60 k-points, 4 steps) to 79 s (60 atoms, 24 k-points, 5 steps) on 16 vCPUs (AMD EPYC), summing to 2.9 min.", "r²SCAN single point, 7 runs: from 16 s (12 atoms, 1,350 k-points) to 70 s (60 atoms, 48 k-points, cell with vacuum) on 16 vCPUs (AMD EPYC), summing to 3.7 min.", "Together these used 3.0 vCPU-hours.", "These runs were for 4 cuts of its faces together."]}}